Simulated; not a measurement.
{"formula": "CdSe", "space_group": "P6_3mc", "property": "quasiparticle band gap", "method": {"name": "G₀W₀ from r²SCAN, without phonons or spin–orbit coupling, but for the values that name the coupling", "program": "dft", "known_error": "In our tests on 44 semiconductors without heavy atoms, none an oxide, G₀W₀ from r²SCAN missed the measured band gap by 0.15 eV on average, and was more often too wide."}, "notes": ["For the gap with spin–orbit coupling, each band edge is moved as the coupling moves it in r²SCAN.", "The DFT code gives the quasiparticle levels, and our own scripts extrapolate them in plane waves and k-points and interpolate them onto a denser mesh of k-points."], "values": {"band_gap_eV": 1.82, "gap_type": "direct", "valence_top_at": "Γ", "conduction_bottom_at": "Γ", "least_direct_gap_eV": 1.82, "numerical_error_eV": 0.06, "quasiparticle_weight_at_valence_top": 0.77, "quasiparticle_weight_at_conduction_bottom": 0.8, "gap_between_the_same_states_in_r²SCAN_eV": 1.14, "gap_between_the_same_states_with_bare_exchange_eV": 6.8, "band_gap_with_spin_orbit_eV": 1.7, "least_direct_gap_with_spin_orbit_eV": 1.7}, "measured": ["The measured band gap is 1.74 eV, at room temperature, by excitonic photoluminescence, on a crystal grown by the Bridgman method, taken here to be of the form with space group P6_3mc (Strzałkowski et al., Materials, 2023).", "A measured gap includes the effects of vibrations and of spin–orbit coupling, which usually narrow it, and an optical one is lower again by the exciton's binding. Where the gap is indirect, a value that isn't said to be direct or indirect may be the lowest direct gap.", "Measured: band gap 1.75 eV (wurtzite, 298 K).", "Measured: band gap 1.74 eV (α, 298 K).", "Measured: band gap 1.75 eV (n-type).", "Measured: band gap 1.7 eV (bulk).", "Measured: band gap 1.73 eV (wurtzite)."], "structure": {"cell": {"a": 4.317, "c": 7.041}, "sites": [["Cd", "2b", "1/3", "2/3", 0], ["Se", "2b", "1/3", "2/3", 0.3759]], "relaxed_in": "r²SCAN+rVV10", "starting_structure": "a measured one from the Crystallography Open Database"}, "ground_state": {"method": "r²SCAN+rVV10", "program": "dft", "energy_above_hull_meV_per_atom": 0, "band_gap_eV": 1.09, "magnetic_order": "none"}, "notes_on_the_results": {"notes": ["G₀W₀ starts from r²SCAN without rVV10, whose gap on this structure is 1.14 eV.", "On 144 k-points, with the screening and the empty bands cut off at 100 eV, G₀W₀'s gap is an unconverged 1.64 eV. Extrapolating the mesh, from 100 and 144 points, changes that by +0.04 eV. Extrapolating the basis, by runs with harder PAW files and cutoffs of up to 400 eV on a coarser mesh, and by a remainder that is fitted to higher cutoffs in small cells, changes it by +0.13 eV. The numerical error is about ±0.06 eV, mostly from the basis."]}, "run_times": {"this_property": ["G₀W₀@r²SCAN quasiparticle energies with their ground state, 4 runs (4 atoms): from 8 s (2×2×2 k-mesh, 294 bands, 100 eV screening cutoff) to 3.2 min (100 k-points, 294 bands, 100 eV screening cutoff) on 4 vCPUs (Intel Xeon), summing to 7.0 min.", "G₀W₀@r²SCAN quasiparticle energies with their ground state, 2 runs (4 atoms): 2.6 min (144 k-points, 294 bands, 100 eV screening cutoff) and 8.2 min (2×2×2 k-mesh, 2,101 bands, 400 eV screening cutoff) on 16 vCPUs (Intel Xeon).", "r²SCAN+rVV10 single point with band energies (4 atoms, 108 k-points, bands at 21 k-points): 8 s on 4 vCPUs (Intel Xeon).", "r²SCAN single point, 2 runs (4 atoms): 3 s (108 k-points) and 7 s (486 k-points) on 4 vCPUs (Intel Xeon).", "r²SCAN single point with band energies, 2 runs (4 atoms, 108 k-points): 3 s (bands at 3 k-points) and 8 s (bands at 64 k-points) on 4 vCPUs (Intel Xeon).", "r²SCAN+SOC single point with band energies (4 atoms, 108 k-points, with a search for the band edges): 31 s on 16 vCPUs (Intel Xeon).", "Together these used 3.5 vCPU-hours."]}}